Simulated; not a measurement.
{"film": "amorphous In–Ga–Zn oxide (In:Ga:Zn = 2:1:1)", "defect": "one F in place of an O", "series": "F atoms in place of O in amorphous In–Ga–Zn oxide (In:Ga:Zn = 2:1:1), from site to site", "method": "Plane-wave PAW DFT in our DFT code, at the one k-point (¼, ¼, ¼) and at the film's own fixed lattice. r²SCAN found the structures, with the middle of a smooth cutoff at 330 eV in the searches and then at 540 eV. HSE06, DD-PBE0 and HISS are single points at those structures, at 510 eV. DD-PBE0 has 1/ε∞ = 0.267 of exact exchange, by the film's calculated ε∞, and HISS is a double range-separated hybrid. An even number of electrons was relaxed without spin, and then tested for a lower magnetic state in r²SCAN, but not in the hybrids. \"HSE06, relaxed\" is no single point, but has each structure converged again in HSE06. At each charge DFT relaxed starting structures about the site. Where a first round of those gave a form of the wanted sort, with an even number of electrons, a learned potential proposed more. The lowest form of that sort was taken, which needn't be the lowest in the cell. Where hops were searched, it then settled, step by step, into any lower minimum that it reaches with its charge kept, either over less than 0.2 eV or, if that minimum is no hop away, by a way no higher than its lowest hop. The film wasn't annealed about it. At +1 it's the ion F⁻ at the chosen O's site, or within 2.5 Å of it. At −1, r²SCAN searched for a form that traps two further electrons on metals, of which one lies within 4.2 Å of that site or of the ion. Where there is none, or the level (+1/−1) lies over the conduction edge, it's a shallow donor as far as this search shows, and any such trap is at most metastable. Its starts had the ion at or beside its site, so that form and level are for an ion that has had no time to diffuse away. Parting into a neutral vacancy and a distant ion is often lower, and is estimated apart, where both were calculated. That adds the vacancy's formation energy to that of the added ion that is its cell's lowest in r²SCAN, with no interaction or barrier. Charge 0 wasn't searched, since all three traps of one electron that we tested gave it to the band in a larger cell. A hop moves the defect by over 1.5 Å, or changes which anions are bonded to each other. It keeps its charge all the way, and in r²SCAN has a barrier back of at least 0.15 eV. Ways on which the charge leaves for a band weren't aimed at, and don't count. A move of under 2.5 Å counts only if the ion both loses a metal and gains one. Changing places with an O was hardly searched. A hop may only cross the void that it's in, and leaving that can take several times as much, so the lowest doesn't show how mobile it is. Its hops were aimed at places between the film's atoms. Most leave its own site vacant, though an O may move in. Those by way of a second vacancy, which may be far lower, weren't searched. A hop's barrier is r²SCAN's highest saddle over the start, with no zero-point energy or correction for images. Where it has several, those within 0.1 eV of that one were tested too, and some lower ones, as where its prefactor is large. Its rate adds the waiting time over any of them that lengthens the wait by a quarter or more in some method. An untested one may still be the slowest. A rate is along that one way, and counts no time in any minimum but the start. A hop's end may fall further. A single hop may be undone, so these aren't the activation energies of diffusion. Climbing-image nudged elastic bands (NEBs) ran towards the likeliest neighbouring minima. A saddle was sought at each hump, and any that converged was relaxed down both sides, until saddles, or NEBs with no hump, joined the two ends, or a few rounds had run. The lowest hops found are given, with each sort of end in turn. Rates are from harmonic transition-state theory with quantum modes and no thermal expansion, times Skodje and Truhlar's tunnelling factor for a parabolic barrier. A prefactor is one saddle's rate divided by exp(−barrier/kT), so it includes the zero-point energy, which the barrier leaves out. Every method's rate has r²SCAN's prefactor, in which any other mode within 15 cm⁻¹ of zero counts as 15. The modes are the whole cell's, at the lower cutoff. Structures and charges are r²SCAN's. A way that was still unjoined after a few rounds of NEBs was dropped, unless those put it under every joined hop, in which case more were run. In, Ga and Zn count as bonded to O, F or N within 2.65, 2.35 and 2.5 Å, and to Cl within 0.35 more. Two anions are bonded within 2.1 Å, or 2.3 with Cl. A metal's count of O leaves out an added O₂. Its bond to O is broken or made if it passes that length by 0.15 Å on both sides.", "film's_making": "The film is modelled by 8 cubic, periodic and stoichiometric cells of 171 atoms, with no surface and no hydrogen of their own. A learned potential cooled each from a melt, at 10 K/ps from 1,900 to 700 K, at no pressure. r²SCAN relaxed the cells to zero pressure, though a cube keeps a shear stress of about 1 GPa, and aged them: it put a vacancy (neutral, and +2) or a proton at each O, or a hydride beside each metal atom, relaxed, undid that and relaxed again, and kept any form that was over 0.04 eV lower with no O–O or metal–metal bond. A wider search can still find lower ones. A sputtered or ALD film isn't made so, and its structure may differ.", "known_errors": "At 14 sites of seven such defects in two compositions, r²SCAN's search was repeated with about twice the starts and paths. Two, of F and Cl in an O's place, found lower starts and hadn't ended. Of the others' 14 lowest barriers, eight stayed within 0.05 eV, and six fell, by 3 to 23%, so a lower hop is often missed. Converged again in cells four times as large, in r²SCAN at the lower cutoff, 13 barriers moved by 0.06 eV (root mean square; 4% of their mean), and one of them by about 20%. Another, which moves 26 atoms, didn't converge there. At the same structures, 94 r²SCAN barriers, none of them O₂'s, differed in VASP by 0.05 eV (root mean square; 4% of their mean), and the oxide ion's by 9%. Against the RPA at the same structures, 131 barriers of F, Cl, N₂ and the oxide ion differed by 8% in r²SCAN, 4% in HSE06, 5% in DD-PBE0 and 14% in HISS (root mean squares, over their mean of 1.3 eV). These defects' prefactors weren't tested, and nor was the harmonic approximation.", "lab_check": "We know of no measured barrier or rate that is surely this defect's, so these values are unchecked.", "cell": {"atoms": "In36 Ga18 Zn18 O99", "side_Å": 13.0, "film's_density_g/cm³": 6.1}, "site": "cell 4, site 132 (In2Zn2), an O that was chosen at random, apart from its cell's others, though its defect then led to a lower form of the cell", "charges": [{"charge": "+1", "start": {"it_is": "a fluoride ion", "its_anions": [{"atom": "F", "its_metals_(and_how_many_O_each_has)": "Zn at 2.14 Å (4 O), In at 2.20 Å (5 O), In at 2.22 Å (4 O)", "Bader_charge_e": -0.79}]}, "search": "144 relaxations at neighbouring places, 90 NEBs and 103 saddles, some of which may be the same", "hops": [{"hop": "F moves to another place", "its_move_Å": 2.62, "its_metals": {"kept": "In", "lost": "InZn", "gained": "In"}, "from_its_site_at_the_start_and_the_end_Å": [0.3, 2.7], "an_O_ends_within_1_Å_of_where_it_was": false, "saddles_on_the_way": 1, "film's_change": {"furthest_move": "F by 2.62 Å", "move_over_0.5_Å": "1 F, 6 O and 2 In", "bonds_broken": "2 In–O and 2 Ga–O", "bonds_made": "2 In–O and 3 Zn–O"}, "saddle": {"its_unstable_mode_moves_most": "F", "its_anions": [{"atom": "F", "its_metals_(and_how_many_O_each_has)": "In at 2.05 Å (5 O)", "Bader_charge_e": -0.79}], "atoms_within_3.5_Å_of_the_moving_F_xyz": "F 0.00 0.00 0.00; In -0.40 -0.91 1.80; O -0.64 1.06 2.44; In 1.68 2.16 0.47; O -0.27 2.85 -0.03; O 0.13 -2.71 1.00; O 2.77 0.95 -0.77; O -1.56 1.17 -2.45; Zn -1.94 2.15 1.33; In -2.93 -0.16 -1.72; O 1.25 0.08 -3.21; O -2.62 -1.81 1.38", "imaginary_wavenumber_cm⁻¹": 119}, "end": {"it_is": "a fluoride ion", "its_anions": [{"atom": "F", "its_metals_(and_how_many_O_each_has)": "In at 2.10 Å (5 O), In at 2.17 Å (5 O)", "Bader_charge_e": -0.78}]}, "end_over_the_start_eV": {"r²SCAN": 1.18, "HSE06": 1.26, "DD-PBE0": 1.28, "HISS": 1.39, "HSE06, relaxed": 1.25}, "barrier_eV": {"r²SCAN": 1.56, "HSE06": 1.63, "DD-PBE0": 1.66, "HISS": 1.85, "HSE06, relaxed": 1.64}, "barrier's_range_across_methods": {"eV": 0.3, "percent_of_their_mean": 18}, "zero-point_change_eV": -0.05, "rates": {"100 °C": {"prefactor_THz": 57.0, "log10_of_the_rate_per_second": {"r²SCAN": -7.3, "HSE06": -8.2, "DD-PBE0": -8.7, "HISS": -11.3, "HSE06, relaxed": -8.5}, "range_in_decades": 4.0}, "250 °C": {"prefactor_THz": 50.0, "log10_of_the_rate_per_second": {"r²SCAN": -1.3, "HSE06": -2.0, "DD-PBE0": -2.3, "HISS": -4.2, "HSE06, relaxed": -2.1}, "range_in_decades": 2.9}, "400 °C": {"prefactor_THz": 47.0, "log10_of_the_rate_per_second": {"r²SCAN": 2.0, "HSE06": 1.5, "DD-PBE0": 1.2, "HISS": -0.2, "HSE06, relaxed": 1.4}, "range_in_decades": 2.2}}}], "barriers_of_the_other_hops_that_were_found,_in_r²SCAN_at_the_lower_cutoff_eV": [2.41, 2.44, 2.78, 2.96, 3.12, 3.13, 3.27, 3.52, 4.19], "notes": ["While its hops were searched, it settled 1.29 eV under the first search's lowest form, in r²SCAN, and they start from there.", "r²SCAN's search also met a minimum 0.16 eV under the start, with the defect 0.1 Å away and 5 of the atoms moved by over 0.5 Å."]}], "note_on_the_runs": "A run of rough relaxations has up to four, with the time of all and the steps of the longest.", "run_times": ["rough r²SCAN relaxations of a search, in our DFT code, 55 runs (171 atoms): 349 to 2,302 s each on 4 vCPUs (AMD EPYC, AMD EPYC 9755, Intel Xeon).", "rough r²SCAN bands, with their saddles and descents, in our DFT code, 120 runs (171 atoms): 211 to 6,573 s each on 4 vCPUs (AMD EPYC, AMD EPYC 9755, Intel Xeon).", "r²SCAN saddle search and single point, in our DFT code (171 atoms): 354 s on 8 vCPUs (Intel Xeon).", "single points in HSE06, DD-PBE0, HISS, with the search for lower states, in our DFT code, 2 runs (171 atoms): 41 to 43 s each on one H100.", "HSE06 saddle search and single point, in our DFT code (171 atoms): 32 s on one H100.", "r²SCAN relaxation and single point, in our DFT code (171 atoms): 394 s on 8 vCPUs (Intel Xeon).", "HSE06 relaxation and single point, in our DFT code (171 atoms): 36 s on one H100.", "the whole cell's rough r²SCAN force constants, by finite differences, in our DFT code, 2 runs (171 atoms): 252 to 254 s each on one H100."]}